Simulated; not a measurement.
{"formula": "Ag2PbInBr8", "space_group": "P2/m", "property": "band gap", "method": {"name": "HSE06, without phonons or spin–orbit coupling", "program": "dft", "known_error": "In our tests HSE06 and r²SCAN disagreed on which magnets are half-metals, as on Co₂MnSi and Co₂FeSi, and we have no test of one spin's gap against measurement."}, "notes": ["HSE06 exaggerates a metal's splitting of the spins, and can make a half-metal of one that really has no such gap, or no moments.", "The calculation keeps the crystal's symmetry, so it could miss a gap that needs orbitals or charges to order, or atoms to pair.", "The remaining notes are on the crystal's structure and ground state.", "Without a U, r²SCAN+rVV10 can turn an insulating oxide or halide with moments into a metal.", "r²SCAN+rVV10 can give a metal moments that are too large, or that the real one lacks, and can choose the wrong order."], "caution": "The crystal's structure or ground state is in some doubt; see the notes after the results.", "structure": {"cell": {"a": 6.45, "b": 8.225, "c": 6.846, "beta": 93.83}, "sites": [["Ag", "2i", 0, 0.2544, 0], ["Pb", "1g", 0.5, 0, 0.5], ["In", "1h", 0.5, 0.5, 0.5], ["Br", "2m", 0.2258, 0, 0.1422], ["Br", "2n", 0.2428, 0.5, 0.159], ["Br", "4o", 0.2603, 0.2747, 0.6542]], "relaxed_in": "r²SCAN+rVV10", "starting_structure": "a calculated one from the Alexandria database"}, "values": {"band_gap_eV": 0.0, "gap_of_one_spin_eV": 2.42, "sizes_of_the_largest_moments_within_atomic_spheres_μB": {"Br": 0.17, "Ag": 0.12}}, "ground_state": {"method": "r²SCAN+rVV10", "program": "dft", "energy_above_hull_meV_per_atom": 54, "band_gap_eV": 0.0, "band_gap_with_spin_orbit_eV": 0.0, "magnetic_order": "ferromagnetic", "kind_of_order_is_decided_in_this_method": false}, "notes_on_the_results": {"notes": ["It is a half-metal in HSE06: the majority spin has a gap of 2.42 eV, with the Fermi level about 0.2 eV above the gap's lower edge.", "In r²SCAN+rVV10 it isn't a half-metal.", "The remaining notes are on the crystal's structure and ground state.", "The crystal's strongest bonds, judged by their lengths, formed layers before its relaxation, and now form a three-dimensional network.", "The magnetic order is undecided, since a rougher run with opposed spins, which are slight within the atomic spheres, ended near or below parallel spins and wasn't followed up.", "The ground state's Fermi level lies about 0.2 eV below a gap of about 1.6 eV, with 1 hole between them for every 12 atoms."]}, "run_times": {"this_property": ["HSE06 single point with band energies (12 atoms, 54 k-points, bands at 12 k-points, spin-polarised): 70 s on 32 vCPUs (Intel Xeon).", "PBEsol+U single point (12 atoms, 8 k-points, spin-polarised): 8 s on 4 vCPUs (Intel Xeon).", "HSE06 single point (12 atoms, 54 k-points, spin-polarised): 50 s on 32 vCPUs (Intel Xeon).", "Together these used 65 vCPU-minutes."]}}